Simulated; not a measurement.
{"formula": "K2MoF5", "space_group": "C2/c", "property": "magnetic ordering temperature, exchange couplings and magnons", "method": {"name": "r²SCAN+U (U = 2.7 eV on Mo) fit to collinear orders' energies, with a classical Monte Carlo", "program": "The DFT code and UppASD 6.0.2", "known_error": "On oxides and fluorides with a U it was mostly too low, and came within a quarter of the measured ordering temperature for 7 of 9 in our first test but only 1 of 11 in a second, where it gave 0.1 to 2 times the measured one, and it was far too high for a ferromagnetic iodide."}, "notes": ["These values belong to the calculated collinear order, which may well not be the real one, and another order would have others.", "The couplings are from the energies of collinear orders, with the relaxed crystal held. 16 runs were made, in cells of up to 32 atoms. The k-meshes have 18 to 36 points.", "The Curie–Weiss temperature is much rougher than an ordering temperature, and can have the wrong sign where couplings compete.", "A coupling's neighbours are the number of such pairs that an atom of its first site has, on average.", "With the same couplings, quantum spins S would have mean-field and Curie–Weiss temperatures (S + 1)/S times as large as these classical ones.", "With a U the couplings and magnons may still be too strong. Classical spins order too low, which can hide that in the temperature.", "The remaining notes are on the crystal's structure and ground state.", "The gap in r²SCAN+U may be too narrow, but a U on Mo or W can also open a gap in a crystal that is really a metal.", "r²SCAN+U can choose the wrong magnetic order, or give one to a crystal that really has none."], "caution": "Some of these results are doubtful; see the notes after them.", "values": {"neel_temperature_K": null, "mean_field_temperature_K": 9.9, "curie_weiss_temperature_K": -9.2, "model_keeps_the_order": true, "magnon_bandwidth_meV": 1.8, "fastest_magnon_speed_km_per_s": 1.1, "mean_spins_with_what_they_induce_μB": {"Mo": 3.0}, "chief_couplings": [{"pair": "Mo–Mo", "distance_Å": 4.03, "neighbours": 2, "spins": "opposed", "J_meV": -1.25}, {"pair": "Mo–Mo", "distance_Å": 6.04, "neighbours": 2, "spins": "parallel", "J_meV": 0.0}, {"pair": "Mo–Mo", "distance_Å": 6.82, "neighbours": 2, "spins": "parallel", "J_meV": 0.01}, {"pair": "Mo–Mo", "distance_Å": 6.82, "neighbours": 6, "spins": "67% opposed", "J_meV": 0.0}, {"pair": "Mo–Mo", "distance_Å": 7.26, "neighbours": 4, "spins": "opposed", "J_meV": 0.0}, {"pair": "Mo–Mo", "distance_Å": 8.07, "neighbours": 2, "spins": "parallel", "J_meV": 0.03}]}, "structure": {"cell": {"a": 12.22, "b": 6.037, "c": 8.068, "beta": 109.14}, "sites": [["K", "8f", 0.1724, 0.4723, 0.3365], ["Mo", "4a", 0, 0, 0], ["F", "4e", 0, 0.1, 0.25], ["F", "8f", 0.1269, 0.2369, 0.5891], ["F", "8f", 0.1317, 0.2253, 0.0403]], "relaxed_in": "r²SCAN+U (U = 2.7 eV on Mo)", "starting_structure": "a calculated one from the Alexandria database"}, "ground_state": {"method": "r²SCAN+U", "program": "dft", "energy_above_hull_meV_per_atom": 0, "magnetic_order": "antiferromagnetic"}, "notes_on_the_results": {"notes": ["They are fitted to E = −Σ J e·e over pairs of unit vectors, so a positive J favours parallel spins. There are 7 couplings, out to 8.1 Å, which take in those of longer bonds. The fit misses the energies by 0.00 meV per spin, where those energies span 2.5 meV per spin.", "All of one atom's couplings add up to: Mo +2.56 meV. In such a sum each counts as positive where it favours this order. In the model, parallel spins lie 2.5 meV per spin above this order, with the structure held.", "This order isn't quite stable in the model, but cooling it in UppASD finds nothing that is lower by a thousandth of its energy.", "In a classical Monte Carlo (UppASD) it orders at 0.42 K, against 9.9 K in mean field. Its couplings of over a twentieth of the strongest join the spins only into chains. The Monte Carlo's figure then rests on what little holds the order together, and on the shape of the sample that was simulated, so it isn't given as a value. Whether and where the real crystal orders would also depend on quantum fluctuations and on the anisotropy, which is left out.", "The magnons are from linear spin-wave theory without anisotropy. The long waves' speed in the slowest direction couldn't be settled.", "The remaining notes are on the crystal's structure and ground state.", "In rougher runs, whose k-points may differ, another magnetic order lies only 2.5 meV per Mo above the one that is given, and has a gap in r²SCAN+U that is about 0.3 eV narrower."]}, "run_times": {"this_property": ["r²SCAN+U single point, 15 runs (spin-polarised): from 14 s (16 atoms, 36 k-points) to 32 s (32 atoms, 24 k-points) on 16 vCPUs (Intel Xeon), summing to 5.8 min.", "r²SCAN+U single point (16 atoms, 36 k-points, spin-polarised): 28 s on 4 vCPUs (Intel Xeon).", "UppASD, classical Heisenberg Monte Carlo temperature scan with the model's ground state and spin waves (2 spins and 18 couplings per cell, supercells of some thousands of spins): 25 s on 16 vCPUs (AMD EPYC).", "Together these used 1.7 vCPU-hours."]}}